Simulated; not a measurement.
{"formula": "MnNb2O6", "space_group": "Pbcn", "property": "relaxed structure and ground state", "method": {"name": "PBE+D3", "program": "dft", "in_general": "The crystal is relaxed with density functional theory in a plane-wave PAW code, using PBE+D3, with spin. That is PBE, a GGA functional, with the D3(BJ) correction for dispersion forces. DFT starts from a learned potential's guess (PET-MAD or PET-OMat) where that lies near the starting structure, and from the starting structure too where the guess goes far. A few collinear magnetic orders are tried wherever a moment survives, and the relaxation keeps the starting symmetry unless such an order lowers it. All this is at 0 K, for perfectly ordered crystals, without zero-point energy, spin–orbit coupling or a Hubbard U."}, "caution": "Some of these results are doubtful; see the notes after them.", "structure": {"cell": {"a": 14.379, "b": 5.779, "c": 5.076}, "sites": [["Mn", "4c", 0, 0.1728, 0.25], ["Nb", "8d", 0.1617, 0.3198, 0.755], ["O", "8d", 0.0809, 0.1177, 0.9081], ["O", "8d", 0.0969, 0.3969, 0.4338], ["O", "8d", 0.2445, 0.3742, 0.0847]], "relaxed_in": "PBE+D3", "starting_structure": "a measured one from the Crystallography Open Database", "before_relaxation": {"space_group": "Pbcn", "cell": {"a": 14.424, "b": 5.761, "c": 5.084}, "sites": [["Mn", "4c", 0, 0.1903, 0.25], ["Nb", "8d", 0.1616, 0.3206, 0.7478], ["O", "8d", 0.0846, 0.1178, 0.9014], ["O", "8d", 0.0973, 0.3976, 0.4363], ["O", "8d", 0.2445, 0.3752, 0.0819]]}}, "values": {"volume_Å3_per_atom": 11.72, "density_g_per_cm3": 5.3, "formation_energy_eV_per_atom": -2.45, "band_gap_eV": 1.52, "least_direct_gap_eV": 1.52, "magnetic_order": "antiferromagnetic", "net_spin_moment_μB_per_formula_unit": 0.0, "largest_atomic_spin_moment_μB": 3.98}, "measured": ["Measured at an unlisted temperature: a = 14.424 Å, b = 5.761 Å and c = 5.084 Å (Weitzel, Zeitschrift für Kristallographie 144, 238, 1976; COD 8103682). The relaxed volume is 0.2% smaller. In the measured cell, the relaxed fractional coordinates put every atom within 0.11 Å of its measured place."], "notes_on_the_results": {"notes": ["Relaxed MnNb₂O₆: space group Pbcn, 36 atoms in the primitive cell, 11.72 Å³ per atom, 5.30 g/cm³", "Neighbours: Mn has 6 O (2 at 2.11, 2 at 2.12 and 2 at 2.19 Å) [MnO₆ octahedron, angles 80 to 105°]. Nb has 6 O at 1.82 to 2.30 Å [NbO₆ octahedron, uneven bonds, angles 76 to 105°]. O1 has 1 Nb at 1.82 Å and 2 Mn at 2.11 and 2.19 Å. O2 has 2 Nb at 1.93 and 2.09 Å and 1 Mn at 2.12 Å. O3 has 3 Nb (1 at 1.96, 1 at 2.08 and 1 at 2.30 Å). The shortest Mn–Mn distance is 3.23 Å, Nb–Nb 3.28 Å and Mn–Nb 3.53 Å.", "Formation energy: −2.450 eV per atom, from antiferromagnetic γ-Mn (space group I4/mmm, not its usual form), bcc Nb (space group Im-3m) and O₂ molecules.", "D3's coefficients for Mn aren't steady in this crystal. As its lengths go from 85% to 102%, their change moves D3's energy by 46 meV per atom, by the program s-dftd3. In our tests of HSE06+D3, crystals in which it moved by over 8 meV per atom typically came out 2% larger in volume than in r²SCAN+rVV10, and others 3% smaller. So this cell and its energy may be false.", "Magnetism: antiferromagnetic, with no net moment. Spins are opposed in all of the Mn–Mn pairs at 3.23 Å and in all at 4.55 Å. The spins form alternating (101) layers, 2.4 Å apart. The moments within atomic spheres, whose radii are about 0.4 of each atom's shortest bond and so grow with it, are Mn ±3.98 μB.", "This is the lowest state found from 11 collinear starts. On the structure relaxed from parallel spins, rougher runs with fewer k-points give the states these energies in meV per Mn, by the share of Mn–Mn pairs that are opposed: this order (all at 3.25 Å, all at 4.53 Å, none at 5.78 Å and none at 7.67 Å), −13.5; all at 3.25 Å, all at 4.53 Å, none at 5.78 Å and half at 7.67 Å, −13.3; all at 3.25 Å, all at 4.53 Å, none at 5.78 Å and all at 7.67 Å, −12.7; all at 3.25 Å, none at 4.53 Å, all at 5.78 Å and half at 7.67 Å, −11.6; parallel, 0. With each relaxed and with the full k-points, this state lies 14.5 meV per Mn below parallel spins. The list leaves out further states, from −11.1 up.", "Band gap (PBE+D3): 1.52 eV, direct, at a point near k = (0, 0, 0.39). The valence bands are as high at the zone-boundary point k = (0.5, 0, 0.5), to within 0.01 eV. The conduction bands are as low at Γ, to within 0.01 eV. Here k is in the reciprocal axes of the conventional cell."], "on_the_method": {"caveats": ["D3's coefficients for Mn aren't steady in this crystal. As its lengths go from 85% to 102%, their change moves D3's energy by 46 meV per atom, by the program s-dftd3. In our tests of HSE06+D3, crystals in which it moved by over 8 meV per atom typically came out 2% larger in volume than in r²SCAN+rVV10, and others 3% smaller. So this cell and its energy may be false.", "D3's coefficients change steeply with this crystal's size, which may have given it a false cell, energy, modulus or magnetic order."]}}, "run_times": {"this_calculation": ["The learned potential PET-OMat, first guess at the structure, which DFT may not use (36 atoms): 9 s on 4 vCPUs (AMD EPYC).", "PBE+D3 single point, 8 runs (36 atoms, spin-polarised): from 13 s to 43 s (both of those: 18 k-points, light settings) on 4 vCPUs, summing to 3.0 min.", "PBE+D3 single point, 8 runs (spin-polarised): from 18 s (72 atoms, 8 k-points, light settings) to 38 s (36 atoms, 100 k-points) on 16 vCPUs, summing to 3.5 min.", "PBE+D3 relaxation, 2 runs (36 atoms, 24 k-points, spin-polarised): 14 s (7 steps) and 28 s (8 steps) on 16 vCPUs (AMD EPYC).", "PBE+D3 single point with band energies, 3 runs (36 atoms, 100 k-points, spin-polarised): from 29 s (bands at 7 k-points) to 1.7 min (bands at 48 k-points) on 16 vCPUs, summing to 3.0 min.", "s-dftd3, D3 dispersion energies at several volumes (36 atoms): 1 s on 4 vCPUs (Intel Xeon).", "Together these used 2.1 vCPU-hours."]}}